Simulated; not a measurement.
{"formula": "BiRuO4", "space_group": "Cmcm", "property": "electric field gradients and quadrupole couplings", "method": {"name": "r²SCAN", "program": "dft", "known_error": "In our tests on 74 crystals, none a known magnet or with a U, 83 quadrupole couplings lay typically 10% from the measured ones, but small ones can be far off, and in four salts with nearly degenerate d orbitals Fe's Mössbauer splittings were mostly 1.6 to 3 times too large."}, "notes": ["The gradients are for atoms at rest. Vzz is the tensor's principal value of largest size. A coupling is the size of eQVzz/h, for the isotope's tabulated quadrupole moment Q (Stone, IAEA, INDC(NDS)-0833, 2021, and for Bi arXiv:2503.19488). A site's number counts its element's sites in the structure's order. The gradients are calculated with harder PAW data than usual, which can change the gradients at elements other than Bi by about a tenth.", "Spin–orbit coupling is left out, which can move the gradients at and beside Bi. In our tests it moved some heavy elements' by next to nothing, and Bi's in Bi₂Se₃ by over half.", "The gradients are those of the magnetic state, whose order, uneven filling of the orbitals or slight distortion can give a site a gradient or an asymmetry that the structure's symmetry forbids. Where it makes a site's atoms differ, the largest is given. An NQR line leaves out the hyperfine field of that order, which would split it.", "The remaining notes are on the crystal's structure and ground state.", "The ground state's two gaps alone don't show whether spin–orbit coupling has inverted the bands.", "The magnetic orders were compared without spin–orbit coupling, which is strong on Ru, and can change which is lowest.", "r²SCAN can choose the wrong magnetic order, or give one to a crystal that really has none."], "caution": "Some of these results are doubtful; see the notes after them.", "values": {"sites": {"Bi": {"Vzz_1e21_V_per_m2": -27.1, "asymmetry": 0.06, "Vzz_axis": "along b", "isotope": "209Bi", "quadrupole_coupling_size_MHz": 276, "highest_NQR_line_MHz": 46.1}, "Ru": {"Vzz_1e21_V_per_m2": 2.2, "asymmetry": 0.28, "isotope": "101Ru", "quadrupole_coupling_size_MHz": 24.5, "highest_NQR_line_MHz": 7.24}, "O1": {"Vzz_1e21_V_per_m2": 8.18, "asymmetry": 0.4, "isotope": "17O", "quadrupole_coupling_size_MHz": 5.06, "highest_NQR_line_MHz": 1.48}, "O2": {"Vzz_1e21_V_per_m2": 10.4, "asymmetry": 0.11, "isotope": "17O", "quadrupole_coupling_size_MHz": 6.44, "highest_NQR_line_MHz": 1.93}, "O3": {"Vzz_1e21_V_per_m2": -4.72, "asymmetry": 0.82, "isotope": "17O", "quadrupole_coupling_size_MHz": 2.92, "highest_NQR_line_MHz": 0.797}}}, "structure": {"cell": {"a": 3.853, "b": 14.692, "c": 5.498}, "sites": [["Bi", "4c", 0, 0.3149, 0.25], ["Ru", "4c", 0, 0.0854, 0.25], ["O", "4a", 0, 0, 0], ["O", "4c", 0, 0.5949, 0.25], ["O", "8f", 0, 0.188, 0.0145]], "relaxed_in": "r²SCAN", "starting_structure": "a calculated one from the Open Quantum Materials Database"}, "ground_state": {"method": "r²SCAN", "program": "dft", "energy_above_hull_meV_per_atom": 16, "magnetic_order": "antiferromagnetic"}, "notes_on_the_results": {"notes": ["By Löwdin's projections, Bi's p orbital along the axis of Vzz holds 0.58 electrons, and the two across it 0.51 each on average. These counts move charge from anions to cations, so they compare only between sites with like neighbours, and to about 0.03 electron. In our tests an imbalance of under 0.2 electron followed the gradient poorly.", "Where the asymmetry is near 1, Vzz's sign and axis say little.", "The remaining notes are on the crystal's structure and ground state.", "The crystal lies 16 meV per atom above another structure of this formula, one from Alexandria in space group P2_1/c.", "Without a U, the gap in r²SCAN of a compound with moments on an open d shell can be several times too narrow."]}, "run_times": {"this_property": ["r²SCAN single point with electric field gradients (24 atoms, 120 k-points, spin-polarised, 800 eV cutoff): 44 s on 16 vCPUs (AMD EPYC).", "r²SCAN single point (24 atoms, 120 k-points, spin-polarised): 25 s on 16 vCPUs (AMD EPYC).", "Together these used 18 vCPU-minutes."]}}